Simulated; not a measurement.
{"formula": "InAs", "space_group": "F-43m", "property": "a dopant's or impurity's charge states, levels and formation energy", "of": {"defect": "Se on As's site"}, "series": ["Guests on As's site in InAs (F-43m)", "Se on As's site in different crystals"], "results": {"r²SCAN+rVV10": {"method": {"name": "r²SCAN+rVV10 supercell at one k-point, searched from several starting structures in PBEsol, corrected for its size, and set against HSE06's band edges, with the energies of the states that are stable or nearly so from a larger supercell of 128 atoms at four k-points", "program": "VASP 6.6.1 for the supercells and the alignment of the band edges, and our DFT code for the host's permittivities, gap in HSE06 and competing phases, with our own scripts for the search, the relaxations and the size correction", "known_error": "As it's run here, 16 levels of single donors were 0.12 eV from measured ones on average, or 39% of their mean depth. It gave no value for 4 more, which may be the harder ones. For impurities of all sorts it missed our pass mark in Ge, since it lacked over a fifth of the levels and it often mistook the change from one guest to another: 29 levels were 24% of the gap off on average, and mostly too high. The tests of the method as it's run here weren't blind: the calculation, and our rules for which values count, were refined after results on those cases had been seen, though nothing was fitted to them. With earlier builds and no larger supercell, a blind test missed our pass mark on 20 donors, whose depths were 0.15 eV from measured ones on average (75% of the mean depth). Formation energies were checked only for 8 interstitial 3d metals in Si, and were 0.43 eV (16%) from measured ones on average, and mostly too low.", "formation_energies": "They are VASP's, all lowered by 0.02 eV, which is our DFT code's difference from it on single points at a charge of +1, each with its own elements. That is because VASP's PAW files here are lighter."}, "values": {"host_band_gap_in_HSE06_eV": 0.43, "stable_charges": [1, 0], "further_charges_may_be_stable": true, "transition_levels": [{"charges": "+1/0", "rests_on": "a hydrogen-like model with r²SCAN's band mass", "above_valence_band_eV": 0.42, "below_conduction_band_eV": 0.0, "kind": "shallow donor"}], "formation_energy_with_fermi_level_at_valence_band_top_eV": {"+1": -0.52, "0": -0.09}, "formation_energy_with_fermi_level_in_mid_gap_eV": -0.3, "growth_for_these_energies": {"favours_the_defect": "most", "chemical_potentials_from_elements_at_0_K_eV": {"Se": -1.31, "As": -0.72}, "in_equilibrium_with": ["solid InSe from the Materials Project"]}}, "bader_charges": {"method": "Bader's partition of r²SCAN+rVV10's density in our DFT code, on VASP's structures and spins, in units of e. They are usually much smaller than formal charges.", "by_the_cell's_charge": {"+1": {"guest": -0.86, "atom_that_it_replaces": -0.84, "nearest_neighbours": [{"element": "In", "count": 4, "mean_charge": 0.9, "in_the_perfect_crystal": 0.84}]}}}, "second_code": {"method": "Our DFT code repeated the stable states in r²SCAN+rVV10 as single points on VASP's structures and spins, with its own PAW files and its own energies of the elements. It then searched each for a lower electronic state, with the spin free and the atoms held. The structures, the band edges, any change in a larger supercell and any hydrogen-like estimate are taken from the first calculation, so those aren't checked.", "formation_energy_from_the_elements_in_mid_gap": {"VASP_eV": -0.86, "dft_eV": -0.89, "difference_as_percent": -2.7}, "search_by_charge": {"+1": "It found no state more than 0.05 eV lower."}}}, "HSE06": {"method": {"name": "HSE06 supercell at one k-point, with the atoms relaxed from where r²SCAN+rVV10 left them after a search in PBEsol, and corrected for its size, with r²SCAN+rVV10's changes of energy in a larger supercell of 128 atoms at four k-points", "program": "Our DFT code, after the semilocal runs in VASP 6.6.1, with our own scripts for the search, the relaxations and the size correction", "known_error": "As it's run here, 19 levels of single donors were 0.10 eV from measured ones on average, or 32% of their mean depth. It gave no value for 1 more, which may be the harder ones. For impurities of all sorts it missed our pass mark in Ge, since it lacked over a fifth of the levels and it often mistook the change from one guest to another: 30 levels were 24% of the gap off on average, and mostly too high. The tests of the method as it's run here weren't blind: the calculation, and our rules for which values count, were refined after results on those cases had been seen, though nothing was fitted to them. With an earlier build of VASP, no larger supercell and the atoms held, a blind test missed our pass mark on 20 donors, whose depths were 0.13 eV from measured ones on average (59% of the mean depth)."}, "values": {"host_band_gap_eV": 0.43, "stable_charges": [1, 0], "further_charges_may_be_stable": true, "transition_levels": [{"charges": "+1/0", "rests_on": "a hydrogen-like model with r²SCAN's band mass", "above_valence_band_eV": 0.43, "below_conduction_band_eV": 0.0, "kind": "shallow donor"}]}}, "DD-RSH-CAM": {"method": {"name": "DD-RSH-CAM supercell at one k-point, with the atoms relaxed from where r²SCAN+rVV10 left them after a search in PBEsol, and corrected for its size, with r²SCAN+rVV10's changes of energy in a larger supercell of 128 atoms at four k-points", "program": "Our DFT code, after the semilocal runs in VASP 6.6.1, with our own scripts for the search, the relaxations and the size correction", "known_error": "As it's run here, 20 levels of single donors were 0.15 eV from measured ones on average, or 50% of their mean depth, and mostly too deep. For impurities of all sorts it missed our pass mark in Ge, since it lacked over a fifth of the levels and it often mistook the change from one guest to another: 30 levels were 23% of the gap off on average, and mostly too high. The tests of the method as it's run here weren't blind: the calculation, and our rules for which values count, were refined after results on those cases had been seen, though nothing was fitted to them. With an earlier build of VASP, no larger supercell and the atoms held, a blind test missed our pass mark on 17 donors, whose depths were 0.19 eV from measured ones on average (79% of the mean depth)."}, "values": {"host_band_gap_eV": 0.53, "stable_charges": [1, 0], "further_charges_may_be_stable": true, "transition_levels": [{"charges": "+1/0", "rests_on": "a hydrogen-like model with r²SCAN's band mass", "above_valence_band_eV": 0.53, "below_conduction_band_eV": 0.0, "kind": "shallow donor"}]}}}, "agreement": "The functionals r²SCAN+rVV10, HSE06 and DD-RSH-CAM agree that this defect can turn positive (a donor level), and that it is stable at a charge of +1 and 0. A level counts here however deep it is, and needn't dope the crystal. Further charges may be stable in each. The one level that can be compared is (+1/0): r²SCAN+rVV10, HSE06 and DD-RSH-CAM make it shallow by the same hydrogen-like model, and differ by 2% of the gap. These results aren't independent: the hybrids start from r²SCAN+rVV10's structures and spins, or from each other's, and try no other charge, and r²SCAN+rVV10 takes HSE06's band edges.", "formation_energy_from_the_elements_in_mid_gap": {"about": "The guest comes from its element at 0 K, and any atom that it replaces returns to its own, so no compound limits their chemical potentials. The Fermi level is in the middle of HSE06's gap, and each method has its own lowest charge there. The elements have r²SCAN's structures and magnetic orders in each method, but for weak moments and moves worth under 0.05 eV, and any change that r²SCAN found in a larger supercell is added in each. Unless it's noted otherwise, the r²SCAN and rev-vdW-DF2 values are VASP's, shifted by our DFT code's difference from it on single points in r²SCAN. The HSE06 value comes from the same code and supercells as its levels, with no dispersion forces. The rev-vdW-DF2 value comes from single points in VASP on r²SCAN's structures and spins, at each charge within 0.5 eV of the lowest in r²SCAN. HSE06's and rev-vdW-DF2's formation energies haven't been checked against measurements.", "r²SCAN+rVV10": {"program": "VASP, shifted towards our DFT code", "charge": 1, "energy_eV": -0.89}, "HSE06": {"program": "our DFT code", "charge": 1, "energy_eV": -0.91, "by_charge_with_fermi_level_at_valence_band_top_eV": {"+1": -1.13}}, "rev-vdW-DF2": {"program": "VASP, shifted towards our DFT code", "charge": 1, "energy_eV": -0.84}, "agreement": {"on_the_sign": "they agree", "spread_eV": 0.07, "spread_as_percent_of_the_mean_size": 8}}, "explaining_quantities": {"about": "These are for the first supercell, and the charges that came out stable, except those whose energy is only an estimate. Each functional relaxes from the last one's structure, and stops once it's predicted to gain under 8 meV more (16 in r²SCAN, after its first step), so distances may be a few hundredths of an Å off its own minimum, or still the last one's. One k-point can split bonds that should be equal, by as much as 6% for a soft centre in a narrow gap, and so a splitting of that size doesn't show a real distortion. A guest's move off its site may be false too. Orbitals are Kohn–Sham ones at the supercell's one k-point, which misses the band edges, and count from that functional's own valence-band top with no correction for the cell's charge, so they aren't transition levels. The nearest atoms needn't all be bonded.", "host_band_edges_on_r²SCAN+rVV10's_structure_with_the_mean_potentials_aligned": {"r²SCAN+rVV10": {"valence_band_top_eV": 0.0, "conduction_band_bottom_eV": 0.13}, "HSE06": {"valence_band_top_eV": -0.16, "conduction_band_bottom_eV": 0.26}}, "host_static_permittivity_in_HSE06_principal_values": [14.7, 14.7, 14.7], "r²SCAN+rVV10": {"moments_and_shares": "within VASP's atomic spheres", "nearest_atoms_of_the_replaced_atom_Å": {"In": [2.63, 2.63, 2.64, 2.64]}, "by_charge": {"+1": {"no_atom_moved_in_this_functional": true, "nearest_atoms_Å": {"In": [2.72, 2.73, 2.75, 2.76]}, "guest_off_its_site_Å": 0.01, "largest_move_of_a_host_atom_Å": 0.12, "the_cell's_moment_μB": 0, "highest_filled_orbital": {"eV": -0.17, "percent_on_the_guest": 1}, "lowest_empty_orbital": {"eV": 1.39, "percent_on_the_guest": 6}}}}, "HSE06": {"moments_and_shares": "Hirshfeld's and Voronoi's, in our DFT code", "nearest_atoms_of_the_replaced_atom_Å": {"In": [2.63, 2.63, 2.64, 2.64]}, "by_charge": {"+1": {"no_atom_moved_in_this_functional": true, "nearest_atoms_Å": {"In": [2.72, 2.73, 2.75, 2.76]}, "guest_off_its_site_Å": 0.01, "largest_move_of_a_host_atom_Å": 0.12, "the_cell's_moment_μB": 0, "highest_filled_orbital": {"eV": -0.23, "percent_on_the_guest": 1}, "lowest_empty_orbital": {"eV": 1.79, "percent_on_the_guest": 6}}}}, "DD-RSH-CAM": {"moments_and_shares": "Hirshfeld's and Voronoi's, in our DFT code", "nearest_atoms_of_the_replaced_atom_Å": {"In": [2.63, 2.63, 2.64, 2.64]}, "by_charge": {"+1": {"no_atom_moved_in_this_functional": true, "nearest_atoms_Å": {"In": [2.72, 2.73, 2.75, 2.76]}, "guest_off_its_site_Å": 0.01, "largest_move_of_a_host_atom_Å": 0.12, "the_cell's_moment_μB": 0, "highest_filled_orbital": {"eV": -0.21, "percent_on_the_guest": 1}, "lowest_empty_orbital": {"eV": 1.87, "percent_on_the_guest": 6}}}}}, "structure": {"host": {"relaxed_in": "r²SCAN+rVV10", "relaxed_by": "our DFT code", "cell": {"a": 6.082}, "sites": [["In", "4a", 0, 0, 0], ["As", "4c", 0.25, 0.25, 0.25]], "starting_structure": "a measured one from the Crystallography Open Database"}, "defect_in_r²SCAN+rVV10": {"supercell_vectors_Å": [[9.123, 0.0, -9.123], [0.0, 9.123, -9.123], [9.123, 9.123, 0.0]], "the_16_nearest_atoms_from_the_guest_by_charge_Å": {"+1": [["In", -1.57, -1.56, -1.58], ["In", 1.59, -1.56, 1.59], ["In", 1.58, 1.61, -1.58], ["In", -1.58, 1.61, 1.59], ["As", -3.04, -3.04, 0.02], ["As", 3.04, -3.04, -0.02], ["As", -0.02, -3.04, 3.04], ["As", 3.04, -0.01, -3.04], ["As", 0.02, -3.04, -3.05], ["As", -3.04, -0.01, 3.04], ["As", -3.05, 0.03, -3.05], ["As", -3.05, 3.06, -0.03], ["As", -0.02, 3.06, -3.05], ["As", 0.03, 3.06, 3.05], ["As", 3.06, 0.04, 3.05], ["As", 3.05, 3.06, 0.03]]}}}, "notes": {"on all the methods": ["Charges from +1 to −1 were calculated, in a supercell of 54 atoms whose images lie 12.9 Å apart. There, at one mean-value k-point, away from Γ, VASP relaxed 13 defect structures with PBEsol, and then, with r²SCAN+rVV10, the best at each charge that the defect held. A relaxation stops, often at its first step in the second functional, once it is predicted to gain under 4 meV more in the first or 8 meV in the second (16 after its first step), and that gain is counted. One that runs out of steps may have up to 50 meV left. The size correction (after Kumagai and Oba) uses a static permittivity of 14.7, from our DFT code's perturbation theory with HSE06. Of the structures in PBEsol, 4 began from random distortions, at a charge of +1. Where PBEsol left other forms near the best there, the lowest few were relaxed in r²SCAN+rVV10 too. That stage found no clearly lower state that is counted.", "At a charge of +1, it has 4 In at 2.72 to 2.76 Å, where As had 4 In at 2.63 Å.", "At a charge of −1 the extra electrons spread widely from each of the search's usual starting structures that settled in PBEsol, whose conduction band lies too low. So three distorted starting structures were relaxed again at a k-point where that band lies 0.63 eV higher. The lowest structure that kept those electrons localised wasn't the best at that charge back at the usual k-point. A DX centre isn't ruled out.", "With so narrow a gap in r²SCAN the bands are far from parabolic, so the band mass is rough, and so is a shallow level's depth.", "Only the nearest neighbours are listed, so longer bonds may be left out.", "Every value leaves out spin–orbit coupling, which in r²SCAN+rVV10 narrows the host's gap by 0.11 eV (80%).", "The host was relaxed with its symmetry kept. On a coarser k-mesh that both codes took, VASP's gap with the supercell's PAW files differs from our DFT code's in HSE06 by −0.006 eV (−1.5%), and in DD-RSH-CAM by −0.042 eV (−7.8%). The conduction-band bottom is set by our DFT code's gap, so depths below it from VASP's cells would change by as much against VASP's own.", "DD-RSH-CAM's share of exact exchange comes from the electronic permittivity in HSE06, since r²SCAN nearly closes the gap, and wasn't made self-consistent. Fitted to the screening in the random-phase approximation on r²SCAN's bands, its inverse range is 1.17 Å⁻¹.", "Spin–orbit coupling closes the host's gap in r²SCAN, or nearly does, and may invert its bands, so that gap's change may understate how far the edges move.", "The search can still miss a lower structure. In 91 settled defects of a random sample, twelve further random starting structures at each charge that they held lowered the least energy at some Fermi level by over 0.1 eV in 11, in r²SCAN's first supercell. The median of those falls was 0.4 eV (17% of the gap), and the largest 1.9 eV. Counting unstable charges too, 27 of 424 states fell by over 0.1 eV. This record's values include no such further random structures.", "To scale any error here, 0.1 eV is 23% of this crystal's gap in HSE06. The tests and other runs of ours that the methods' notes cite mostly used earlier builds of the programs."], "on r²SCAN+rVV10": ["Aligned by the mean electrostatic potential, HSE06's valence-band top lies 0.16 eV below r²SCAN+rVV10's, and its conduction-band bottom 0.14 eV above r²SCAN+rVV10's, whose gap is 0.13 eV with the supercell's settings. Unless it is said below, a deep level stays put while those edges move, so its depth changes by that edge's shift.", "With r²SCAN+rVV10, VASP also relaxed the states that are stable or nearly so in a larger supercell, of 128 atoms whose images lie 17.2 Å apart, and corrected them likewise. That changed their energies by −0.01 eV at +1. In that cell they and the perfect crystal were last relaxed with four k-points in place of one, which by itself changed their energies by up to 0.01 eV. The results include those changes, while the structures are the first cell's. Any other charge takes the change of the nearest one that was repeated. Counting from the valence-band top, the first cell alone gave (+1/0) shallow, under 0.01 eV from the conduction-band bottom by a hydrogen-like model.", "The level (+1/0) is shallow: no deeper state of its electron was found by a search that began in PBEsol, and a hydrogen-like model with a calculated band mass of 0.046 free-electron masses binds it by under 0.01 eV.", "With the Fermi level at the valence-band top, the formation energy is 2.87 eV at a charge of −1. By these runs that charge is never stable, and in a larger cell the defect may not keep it.", "When neutral it costs about nothing, so it mixes freely with the host.", "The chemical potentials rest on energies at 0 K in r²SCAN+rVV10, by our DFT code, of the elements, the host and any competing phases, each relaxed within its symmetry and searched for lower magnetic states in small cells. Those phases were picked from lists of known and predicted crystals by earlier calculations and learned potentials' estimates, so one may have been missed. Unmeasured cells that seem to be only the host with a little of the guest weren't counted.", "The formation energy depends only on the difference between the two chemical potentials, and other pairs may give the same."], "on HSE06": ["Our DFT code then relaxed the perfect cell and three of the defect's structures in HSE06, on the same lattice but without dispersion forces. The perfect cell's atoms hardly moved. The valence-band top is the perfect cell's highest level, moved by HSE06's step from its k-point to the true top, and the gap of 0.4 eV is HSE06's by our DFT code.", "At each structure's end our DFT code searched for a lower electronic state, with the net spin free. The atoms were held in that search, so it can miss a state that is lower only once they have moved. For the states that count it found none more than 0.03 eV lower.", "With r²SCAN+rVV10, VASP also relaxed the states that are stable or nearly so in a larger supercell, of 128 atoms whose images lie 17.2 Å apart, and corrected them likewise. That changed their energies by −0.01 eV at +1. In that cell they and the perfect crystal were last relaxed with four k-points in place of one, which by itself changed their energies by up to 0.01 eV. HSE06 wasn't run in that cell, and its energies at those charges are given the same changes. Any other charge takes the change of the nearest one that was repeated.", "As the Fermi level rises through the gap, the defect's charge goes from +1 to 0. (+1/0) is shallow: no deeper state of its electron was found, and a hydrogen-like model with a calculated band mass of 0.046 free-electron masses binds it by under 0.01 eV. No negative state was found to be stable in the gap.", "Counting from the valence-band top, the study from r²SCAN+rVV10's energies, in the same gap, has (+1/0) shallow, under 0.01 eV from the conduction-band bottom by a hydrogen-like model.", "The defect's own relaxation in HSE06 gained 0.00 eV at +1, 0.00 eV at 0 and 0.00 eV at −1.", "A shallow level's depth isn't the hybrid's own, since the model takes the mass and permittivity that the study in r²SCAN used."], "on DD-RSH-CAM": ["Our DFT code then relaxed the perfect cell and three of the defect's structures in DD-RSH-CAM, on the same lattice but without dispersion forces. The perfect cell's atoms hardly moved. The valence-band top is the perfect cell's highest level, moved by DD-RSH-CAM's step from its k-point to the true top, and the gap of 0.5 eV is DD-RSH-CAM's by our DFT code. DD-RSH-CAM's share of exact exchange falls from 100% at short range to 8% at long range, which is the inverse of the crystal's electronic permittivity, and is half way between at 0.4 Å.", "At each structure's end our DFT code searched for a lower electronic state, with the net spin free. The atoms were held in that search, so it can miss a state that is lower only once they have moved. For the states that count it found none more than 0.03 eV lower.", "With r²SCAN+rVV10, VASP also relaxed the states that are stable or nearly so in a larger supercell, of 128 atoms whose images lie 17.2 Å apart, and corrected them likewise. That changed their energies by −0.01 eV at +1. In that cell they and the perfect crystal were last relaxed with four k-points in place of one, which by itself changed their energies by up to 0.01 eV. DD-RSH-CAM wasn't run in that cell, and its energies at those charges are given the same changes. Any other charge takes the change of the nearest one that was repeated.", "As the Fermi level rises through the gap, the defect's charge goes from +1 to 0. (+1/0) is shallow: no deeper state of its electron was found, and a hydrogen-like model with a calculated band mass of 0.046 free-electron masses binds it by under 0.01 eV. No negative state was found to be stable in the gap.", "Counting from the valence-band top, the study from r²SCAN+rVV10's energies, in HSE06's gap of 0.4 eV, has (+1/0) shallow, under 0.01 eV from the conduction-band bottom by a hydrogen-like model.", "The defect's own relaxation in DD-RSH-CAM gained 0.00 eV at +1, 0.00 eV at 0 and 0.00 eV at −1.", "A shallow level's depth isn't the hybrid's own, since the model takes the mass and permittivity that the study in r²SCAN used."]}, "run_times": ["HSE06 single point, with a search for lower states, in our DFT code (54 atoms): 255 s on 8 vCPUs (AMD EPYC).", "HSE06 relaxation, with a search for lower states, in our DFT code (54 atoms): 146 s on 8 vCPUs (AMD EPYC).", "HSE06 band edges of the host in our DFT code (2 atoms): 5 s on 16 vCPUs (AMD EPYC).", "HSE06 relaxation, with a search for lower states, in our DFT code, 3 runs (54 atoms): 12 to 35 s each on one H200.", "DD-RSH-CAM single point, with a search for lower states, in our DFT code (54 atoms): 230 s on 8 vCPUs (AMD EPYC).", "DD-RSH-CAM relaxation, with a search for lower states, in our DFT code (54 atoms): 110 s on 8 vCPUs (AMD EPYC).", "DD-RSH-CAM band edges of the host in our DFT code (2 atoms): 8 s on 16 vCPUs (AMD EPYC).", "DD-RSH-CAM relaxation, with a search for lower states, in our DFT code, 3 runs (54 atoms): 17 to 31 s each on one H200.", "HSE06 single point of a reference in our DFT code, 2 runs (2 to 3 atoms): 17 to 28 s each on 8 vCPUs (AMD EPYC).", "r²SCAN+rVV10 single point, with a search for lower states, in our DFT code, 2 runs (54 atoms): 45 to 51 s each on 8 vCPUs (AMD EPYC).", "r²SCAN+rVV10 single point of a reference in our DFT code, 2 runs (2 to 3 atoms): 3 to 7 s each on 8 vCPUs (AMD EPYC, Intel Xeon)."]}